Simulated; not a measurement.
{"formula": "V2O5", "space_group": "Pmmn", "property": "point defect", "of": {"defect": "O vacancy", "site": ["O", "4e", 0.25, 0.1032, 0.4852]}, "method": {"name": "DD-RSH-CAM supercell at one k-point, with the atoms held where r²SCAN+rVV10 left them after a search in PBEsol, and corrected for its size", "program": "Our DFT code for the hybrid's energies, with VASP 6.6.1 for the search and the defect's orbitals, our DFT code for the band gap and the permittivities, and pydefect 0.10.1 for the correction", "known_error": "Seven anion vacancies' levels were 0.2 eV from measured ones on average. Those checks against measurement, and any on this hybrid's levels in the notes, took its energies from VASP, and weren't repeated with our DFT code's, which are used here."}, "notes": ["Only the nearest neighbours are listed, so longer bonds may be left out.", "The remaining notes are on the crystal's structure and ground state.", "A real form can lie above another if it is made at high pressure or temperature. DFT can also misrank two forms, as r²SCAN puts rutile above anatase, and hcp Co above bcc.", "In our tests on thirteen oxides of pentavalent V, the gap in r²SCAN was from 13% narrower than the measured one to 30% wider, and more often wider."], "caution": "Some of these results are doubtful; see the notes after them.", "structure": {"origin_choice": 2, "cell": {"a": 3.535, "b": 11.563, "c": 4.222}, "sites": [["V", "4e", 0.25, 0.1018, 0.1119], ["O", "2a", 0.25, 0.25, 0.0065], ["O", "4e", 0.25, 0.1032, 0.4852], ["O", "4e", 0.25, 0.5687, 0.9962]], "relaxed_in": "r²SCAN+rVV10", "starting_structure": "a measured one from the Crystallography Open Database"}, "values": {"host_band_gap_eV": 4.48, "stable_charges": [2, 1, 0], "further_charges_may_be_stable": true, "transition_levels": [{"charges": "+2/+1", "above_valence_band_eV": 1.88, "below_conduction_band_eV": 2.6}, {"charges": "+1/0", "above_valence_band_eV": null, "below_conduction_band_eV": null}]}, "ground_state": {"method": "r²SCAN+rVV10", "program": "our DFT code", "energy_above_hull_meV_per_atom": 13, "magnetic_order": "none"}, "notes_on_the_results": {"notes": ["Charges from +2 to 0 were calculated, in a supercell of 112 atoms whose images lie 11.0 Å apart. There, at one mean-value k-point, away from Γ, VASP relaxed six defect structures with PBEsol, and then, with r²SCAN+rVV10, the best at each charge that the defect held. A relaxation stops, often at its first step in the second functional, once it is predicted to gain under 4 meV more in the first or 8 meV in the second, and that gain is counted. One that runs out of steps may have up to 50 meV left. The size correction (after Kumagai and Oba) uses a static permittivity of 5 to 27 by axis. Of three sites it is on the one that is lowest at a charge of +2, by 2.15 and 2.21 eV in PBEsol. Its other charges were started only there, and on another site its levels may differ.", "VASP then ran DD-RSH-CAM on two of the defect's structures and on the perfect cell, with the atoms held. Those are the states that were stable in r²SCAN or might become so, and the hybrid hasn't tested any other charge. The valence-band top is the perfect cell's highest level, moved by r²SCAN's step from its k-point to the true top, and the gap of 4.5 eV is DD-RSH-CAM's by our DFT code. DD-RSH-CAM's share of exact exchange falls from 100% at short range to 19% at long range, which is the inverse of the crystal's electronic permittivity, and is half way between at 0.4 Å. Where a band edge is made of d levels whose shell isn't full, DD-RSH-CAM's gap can be far too wide: by 1 to 3 eV in the monoxides from MnO to NiO (Liu et al., 2020, J. Phys.: Condens. Matter 32, 015502). In our tests it is 0.7 eV too wide in TiO₂, whose shell is empty, and in LiCoO₂, whose cobalt has no moment, it is 6.5 eV where HSE06 gives 4.2. Our DFT code then ran each of VASP's DD-RSH-CAM supercells again, with its own PAW files, starting from VASP's spins, and sought no other spin. The hybrid's energies and forces, the potentials for its size corrections and the perfect cell's levels are all our DFT code's. VASP's runs give only the shapes and heights of the defect's orbitals, which decide whether a state counts, and the atoms' shares of the spin.", "As the Fermi level rises through the gap, the defect's charge goes from +2 to +1, then 0. (+2/+1) lies 1.88 eV above the valence-band top and 2.60 eV below the conduction-band bottom. (+1/0) isn't settled: at a charge of 0, a further electron may well be held like the one before it, but this method can't show by how much. It isn't known whether the defect can turn negative.", "Counting from the valence-band top, the study from r²SCAN+rVV10's energies, in HSE06's gap of 3.3 eV, has (+2/+1) at 2.47 eV; (+1/0) not settled. That puts (+2/+1) 0.79 eV below HSE06's conduction-band bottom. That study's energy at a charge of +1 isn't plain r²SCAN's, whose self-interaction tends to spread a carrier. The trapped electron's energy is taken from its orbital, as calculated in the same structure without that carrier.", "At a charge of +2, one V atom nearby moves 1.0 Å away from the site, and then has 5 O at 1.71 to 1.99 Å. At a charge of +1, with one unpaired electron and 84% of the atoms' spin on one V, one V atom nearby moves 1.0 Å away from the site, and then has 5 O at 1.68 to 2.00 Å.", "At a charge of +1, DD-RSH-CAM leaves a force of 6.6 eV/Å, net of any in the perfect cell, on an atom, so that state might gain up to some tenths of an eV by relaxing. With self-interaction taken out, the study in r²SCAN traps an electron 0.79 eV from the conduction-band bottom, at a charge of +1. Methods can differ by half an eV or more on such a carrier, even on one structure.", "The remaining notes are on the crystal's structure and ground state.", "The crystal's relaxation began in space group Pmn2_1 with 14 atoms in the primitive cell, and ended within 0.03 Å of the higher symmetry of space group Pmmn.", "The crystal lies 13 meV per atom above another structure of this formula, one from our own calculations in space group P4/n."]}, "run_times": {"this_property": ["Our DFT code, r²SCAN DFPT permittivity and Born charges with their ground state (14 atoms, 100 k-points, further k-points of its own for the field's response): 11 s on 16 vCPUs (AMD EPYC).", "Our DFT code, RPA@r²SCAN dielectric matrix at one q-point with its ground state (14 atoms, 4 k-points, 720 empty bands, 150 eV screening cutoff): 14 s on 16 vCPUs (AMD EPYC).", "Our DFT code, DD-RSH-CAM single point (14 atoms, 64 k-points): 45 s on 16 vCPUs (AMD EPYC).", "Our DFT code, DD-RSH-CAM's screened stand-in single point with band energies (14 atoms, 64 k-points, bands at 3 k-points): 68 s on 16 vCPUs (AMD EPYC).", "Our DFT code, r²SCAN single point, 2 runs (14 atoms): 6 s (48 k-points) and 9 s (224 k-points) on 4 vCPUs (AMD EPYC).", "Our DFT code, r²SCAN single point with band energies (14 atoms, 48 k-points, bands at 97 k-points): 7 s on 16 vCPUs (AMD EPYC).", "Our DFT code, r²SCAN single point with band energies, 3 runs (14 atoms): from 8 s (48 k-points, bands at 31 k-points) to 9 s (120 k-points, bands at 4 k-points) on 4 vCPUs (AMD EPYC), summing to 25 s.", "Our DFT code, HSE06 single point with band energies (14 atoms, 64 k-points, bands at 3 k-points): 49 s on 16 vCPUs (AMD EPYC).", "Our DFT code, r²SCAN DFPT Γ-point phonons, permittivity and Born charges with their ground state (14 atoms, 100 k-points, further k-points of its own for the field's response): 31 s on 16 vCPUs (AMD EPYC).", "pydefect, finite-size charge corrections, 16 runs: 2 to 6 s each on 4 vCPUs, summing to 51 s.", "Our DFT code, DD-RSH-CAM single point of a supercell, 3 runs (1 k-point): from 21 min (111 atoms) to 45 min (111 atoms, spin-polarised) on 4 vCPUs (Intel Xeon), summing to 90 min.", "Its runs, timed or not, include those on the perfect crystal, and the semilocal search for the defect's structures."]}}